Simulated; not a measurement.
{"formula": "BaAlH5", "space_group": "Pna2_1", "property": "spin–orbit splittings at the band edges", "method": {"name": "r²SCAN with spin–orbit coupling", "program": "dft", "known_error": "In our tests on 11 semiconductors with no atom heavier than tellurium, r²SCAN's split-off energies were typically 5% under the measured ones (in Carrier and Wei, arXiv:cond-mat/0403409), while its gaps are usually too narrow, and its spin splittings have had only one test against measurement (Sakano et al., arXiv:1205.3005)."}, "notes": ["The bands, and so the gap, were made self-consistent with spin–orbit coupling, with no atom moved.", "Coordinates of k are in the reciprocal axes of the conventional cell.", "The remaining notes are on the crystal's structure and ground state.", "The gap in r²SCAN is typically 20 to 30% too narrow, by our tests."], "values": {"r²SCAN_gap_without_the_coupling_eV": 3.18, "r²SCAN_gap_with_the_coupling_eV": 3.18, "valence_top_at": "near k = (0, 0, 0.42)", "conduction_bottom_at": "near k = (0.5, 0.25, 0.1)", "valence_spin_splitting_meV": 0, "conduction_spin_splitting_meV": 3}, "structure": {"cell": {"a": 9.171, "b": 7.039, "c": 5.084}, "sites": [["Ba", "4a", 0.1864, 0.1549, 0], ["Al", "4a", 0.0409, 0.6535, 0.0264], ["H", "4a", 0.0078, 0.5524, 0.3473], ["H", "4a", 0.0781, 0.7865, 0.7534], ["H", "4a", 0.0843, 0.8421, 0.2308], ["H", "4a", 0.1406, 0.3038, 0.5219], ["H", "4a", 0.2062, 0.5436, 0.0408]], "relaxed_in": "r²SCAN", "starting_structure": "a calculated one from the Materials Project"}, "ground_state": {"method": "r²SCAN", "program": "dft", "energy_above_hull_meV_per_atom": 0, "magnetic_order": "none"}, "notes_on_the_results": {"notes": ["Without the coupling, neither edge is a threefold level that lies clear of the other bands, so no split-off energy is given.", "Spins at the valence edge: the band's two branches lie within 1 meV of each other. The edge lies 0.103 Å⁻¹ from the zone-boundary point k = (0, 0, 0.5), where time reversal makes them meet, and 40 meV higher than the band there. That is more than the splitting, so the edge has been moved by something else, and no linear coefficient describes it.", "Spins at the conduction edge: the band's two branches lie 2.5 meV apart. The edge is a valley away from the k-points at which time reversal makes them meet, so it has no linear coefficient."]}, "run_times": {"this_property": ["r²SCAN+SOC single point with band energies (28 atoms, 36 k-points, with a search for the band edges over many further k-points): 53 s on 16 vCPUs (AMD EPYC)."]}}